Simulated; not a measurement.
{"series": "XPS lines: interstitial O in a stack of amorphous HfO₂ on amorphous InGaZnO₄, by its depth at interface 1, amorphous InGaZnO₄ under amorphous HfO₂", "what_changes": "its depth. The atom with the hole differs too, as each member says", "about": "These values are gathered from the members' own records, and the series may have further members that aren't given here. A pair of members is compared in the methods that have both. The methods disagree on it if two put it in opposite orders, each by more than any stated margin, and it's otherwise too close to tell if one is within that margin. Signs are counted likewise. A percentage is null where the mean size is within the margin. Agreement between methods doesn't show that they're right.", "quantities": [{"quantity": "the change that the defect makes in an atom's Hf 4f binding energy, in eV, with the defect in charge −2", "methods_and_checks": ["XPS binding energies by ΔSCF in VASP 6.6.1, with plane waves to 420 eV and PAW potentials, in the screened hybrid HSE06, the meta-GGA r²SCAN and the GGA PBEsol, each self-consistent. A binding energy is the total energy with one core electron taken from one atom, less the ground state's, with the atoms held. The valence electrons relax about the hole. The hole is spherical and has no spin, and the other core electrons are frozen, so there are no multiplets, spin–orbit splittings, satellites or widths. The structures were relaxed beforehand in our DFT code's HSE06. The runs have the one k-point (¼, ¼, ¼). The electron leaves the cell, and the hole's periodic images are removed by this study's own solution of Komsa and Pasquarello's model, with the layers' calculated optical permittivities. That leaves a lone hole at its nearest interface, with the thick layer on each side going on for ever, and with any layer of under 8.5 Å between them as it is. No layer has free carriers. The defect has the lowest form that a search found near its site, from starts that were built by rule or proposed by learned potentials. It's named as it was built, and its bonds show what it became. Only a few of the added and near atoms have a hole. Most near ones were picked for a bond to an added atom or for the largest change of their potential in our DFT code, so they aren't typical. Each charge has the spin that a search for lower electronic states found in our DFT code, and keeps it with the hole. Of the charges that stayed at the defect, those given are up to three that HSE06 has lowest as the Fermi level crosses the upper half of the gap of amorphous InGaZnO₄, with the one at its top, and the neutral one of a bare O vacancy. None under −4 was tried, and those over +4 only for some impurities and added protons. The defect's own images are removed by that model too, with static permittivities, and its cell is lined up with the clean stack at the far atoms. Each binding energy is calculated as a difference from the same line in a gas. A shift uses no measured value. The valence edge of amorphous InGaZnO₄ is its bulk's, at the layer's middle in the clean stack, in each functional's own bands, and a crystal's includes spin–orbit coupling. Its distance from this cell's last filled level is our DFT code's, with r²SCAN's for PBEsol. A measurement from the Fermi level is higher by that level's height over the edge. Against measurements, this study's HSE06 values (r²SCAN's at metals) were off on average by 0.32 eV (28.4%) in 55 shifts of atoms at interfaces or defects (with the right sign in 50 of the 51 of 0.3 eV or more), 0.33 eV (12.1%) in 16 shifts between layers (with the right sign in 16 of the 16 of 0.3 eV or more) and 0.42 eV (42% of a typical shift of 1 eV) in 38 lines counted from another element's or from a metal's Fermi level. Our marks are 25% with nine right signs in ten for each of the first two groups, and 0.5 eV for the third. By those, the first misses. Without GeO₂'s values, whose miss led us to change Ge's PAW file, the first group was 0.29 eV (26.6%) off, and the first misses. 49 more measured values have no calculated one. A measured peak's assignment to a bonding is itself often inferred, and some were measured on another shell, as Ga's and Ge's 3d. As a test of the frozen core, HSE06's shifts between gas molecules were set against all-electron ΔSCF in PySCF: Hf 4f was, on average over 3 shifts, 0.29 eV (21%) too large. Each value is one atom's, in one small model, and atoms of one bonding differ by a few tenths of an eV in a glass. The core is frozen but for the hole."], "members": [{"member": "interstitial O, 1.1 Å into the amorphous InGaZnO₄ from interface 1: Hf161, bonded to the added O, with bonds to six O", "note": "With the defect in charge −2, the added atom has pushed one of the stack's own over 2 Å away; 26 bonds beyond the defect's own atoms have formed or broken, so the changes include a rearrangement of the stack.", "r²SCAN": -1.0}, {"member": "interstitial O, 3.6 Å into the amorphous HfO₂ from interface 1: Hf164, 2.1 Å from the defect's centre, with bonds to six O", "note": "With the defect in charge −2, the added atom has displaced one of the stack's own, which leaves O88 as the interstitial, and the place and centre given are O88's; O198 lies 1.5 Å from its own site in the clean stack; 45 bonds beyond the defect's own atoms have formed or broken, so the changes include a rearrangement of the stack."}]}, {"quantity": "the change that the defect makes in an atom's O 1s binding energy, in eV, with the defect in charge −2", "methods_and_checks": ["XPS binding energies by ΔSCF in VASP 6.6.1, with plane waves to 420 eV and PAW potentials, in the screened hybrid HSE06, the meta-GGA r²SCAN and the GGA PBEsol, each self-consistent. A binding energy is the total energy with one core electron taken from one atom, less the ground state's, with the atoms held. The valence electrons relax about the hole. The hole is spherical and has no spin, and the other core electrons are frozen, so there are no multiplets, spin–orbit splittings, satellites or widths. The structures were relaxed beforehand in our DFT code's HSE06. The runs have the one k-point (¼, ¼, ¼). The electron leaves the cell, and the hole's periodic images are removed by this study's own solution of Komsa and Pasquarello's model, with the layers' calculated optical permittivities. That leaves a lone hole at its nearest interface, with the thick layer on each side going on for ever, and with any layer of under 8.5 Å between them as it is. No layer has free carriers. The defect has the lowest form that a search found near its site, from starts that were built by rule or proposed by learned potentials. It's named as it was built, and its bonds show what it became. Only a few of the added and near atoms have a hole. Most near ones were picked for a bond to an added atom or for the largest change of their potential in our DFT code, so they aren't typical. Each charge has the spin that a search for lower electronic states found in our DFT code, and keeps it with the hole. Of the charges that stayed at the defect, those given are up to three that HSE06 has lowest as the Fermi level crosses the upper half of the gap of amorphous InGaZnO₄, with the one at its top, and the neutral one of a bare O vacancy. None under −4 was tried, and those over +4 only for some impurities and added protons. The defect's own images are removed by that model too, with static permittivities, and its cell is lined up with the clean stack at the far atoms. Each binding energy is calculated as a difference from the same line in a gas, and put on an absolute scale by the measured O 1s at 539.9 eV in H₂O (as given in Huang, J. Chem. Theory Comput., 20, 7990, 2024). A shift uses no measured value. The valence edge of amorphous InGaZnO₄ is its bulk's, at the layer's middle in the clean stack, in each functional's own bands, and a crystal's includes spin–orbit coupling. Its distance from this cell's last filled level is our DFT code's, with r²SCAN's for PBEsol. A measurement from the Fermi level is higher by that level's height over the edge. Against measurements, this study's HSE06 values (r²SCAN's at metals) were off on average by 0.32 eV (28.4%) in 55 shifts of atoms at interfaces or defects (with the right sign in 50 of the 51 of 0.3 eV or more), 0.33 eV (12.1%) in 16 shifts between layers (with the right sign in 16 of the 16 of 0.3 eV or more) and 0.42 eV (42% of a typical shift of 1 eV) in 38 lines counted from another element's or from a metal's Fermi level. Our marks are 25% with nine right signs in ten for each of the first two groups, and 0.5 eV for the third. By those, the first misses. Without GeO₂'s values, whose miss led us to change Ge's PAW file, the first group was 0.29 eV (26.6%) off, and the first misses. 49 more measured values have no calculated one. A measured peak's assignment to a bonding is itself often inferred, and some were measured on another shell, as Ga's and Ge's 3d. Of the shifts in the first two groups, O's 12 were 0.50 eV (32.1%) off. As a test of the frozen core, HSE06's shifts between gas molecules were set against all-electron ΔSCF in PySCF: O 1s was, on average over 15 shifts, 0.02 eV (1%) off. Each value is one atom's, in one small model, and atoms of one bonding differ by a few tenths of an eV in a glass. The core is frozen but for the hole."], "members": [{"member": "interstitial O, 1.1 Å into the amorphous InGaZnO₄ from interface 1: O229, 3.3 Å from the defect's centre, with bonds to three Hf", "note": "With the defect in charge −2, the added atom has pushed one of the stack's own over 2 Å away; 26 bonds beyond the defect's own atoms have formed or broken, so the changes include a rearrangement of the stack."}, {"member": "interstitial O, 3.6 Å into the amorphous HfO₂ from interface 1: O198, 4.1 Å from the defect's centre, with bonds to three Hf", "note": "With the defect in charge −2, the added atom has displaced one of the stack's own, which leaves O88 as the interstitial, and the place and centre given are O88's; O198 lies 1.5 Å from its own site in the clean stack; 45 bonds beyond the defect's own atoms have formed or broken, so the changes include a rearrangement of the stack."}]}]}